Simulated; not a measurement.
{"formula": "Ca2PdCu4Ga3", "space_group": "P-4m2", "property": "relaxed structure and formation energy", "method": {"name": "r²SCAN", "program": "dft", "known_error": "On alloys and other crystals with few anions or none in our tests, it missed measured formation enthalpies by 0.05 eV per atom and volumes by 1.5% on average. Its competing phases and elements may have used any of our builds. Put on one zero, their energies agreed within 0.13 meV per atom in nine of ten, but about one magnetic run in fifty ended in another state."}, "notes": ["A learned potential took the relaxation's first steps, and DFT finished it. No distortion of lower symmetry was looked for, except any that an order of spins or orbitals brings, so the crystal may be unstable against one.", "The hull is built from a list of measured and predicted phases of these elements, in the same method. Most of those were relaxed by a learned potential and then loosely by DFT, which in a few left the potential's cell as it was.", "In our tests the cohesive energies of 22 transition metals missed by 0.4 eV per atom on average, and a compound carries its elements' errors in proportion.", "The states at the Fermi level are averaged over about 0.1 eV.", "A label such as Cu1 counts that element's sites, in the structure's order.", "The formation energy is relative to fcc Ca, fcc Pd (ferromagnetic in r²SCAN, unlike the real metal; the moments lower that metal by about 10 meV per Pd atom), fcc Cu and α-Ga.", "Our list of phases has no other structure of this formula, so none was compared."], "structure": {"cell": {"a": 4.055, "c": 10.531}, "sites": [["Ca", "2g", 0, 0.5, 0.2496], ["Pd", "1a", 0, 0, 0], ["Cu", "1c", 0.5, 0.5, 0.5], ["Cu", "1d", 0, 0, 0.5], ["Cu", "2g", 0, 0.5, 0.8566], ["Ga", "1b", 0.5, 0.5, 0], ["Ga", "2g", 0, 0.5, 0.6273]], "relaxed_in": "r²SCAN", "before_relaxation": {"source": "a calculated one from the Alexandria database", "space_group": "P-4m2", "cell": {"a": 4.129, "c": 10.493}, "sites": [["Ca", "2g", 0, 0.5, 0.249], ["Pd", "1a", 0, 0, 0], ["Cu", "1c", 0.5, 0.5, 0.5], ["Cu", "1d", 0, 0, 0.5], ["Cu", "2g", 0, 0.5, 0.8579], ["Ga", "1b", 0.5, 0.5, 0], ["Ga", "2g", 0, 0.5, 0.6276]]}}, "values": {"formation_energy_eV_per_atom": -0.338, "energy_above_hull_meV_per_atom": 78, "cohesive_energy_eV_per_atom": 3.57, "band_gap_eV": 0.0, "states_at_fermi_level_per_eV_per_atom": 0.42, "unenhanced_sommerfeld_coefficient_mJ_per_K2_per_mol_of_atoms": 0.99, "density_g_per_cm3": 6.23, "volume_Å3_per_atom": 17.31, "magnetic_order": "none", "dimensions_of_bonding": 3, "is_polar": false, "nearest_neighbours_Å": {"Cu–Ga": 2.41, "Pd–Cu": 2.53, "Ca–Cu": 3.08}, "neighbours": {"Ca": "8 Cu (4 at 3.08 and 4 at 3.33 Å), 6 Ga (4 at 3.15 and 2 at 3.32 Å) and 2 Pd at 3.32 Å", "Pd": "4 Cu at 2.53 Å, 4 Ga at 2.87 Å and 4 Ca at 3.32 Å [distorted cuboctahedron]", "Cu1 and Cu2": "4 Ga at 2.43 Å, 4 Cu at 2.87 Å and 4 Ca at 3.33 Å [distorted cuboctahedron]", "Cu3": "3 Ga (1 at 2.41 and 2 at 2.53 Å), 2 Pd at 2.53 Å and 4 Ca at 3.08 Å", "Ga1": "4 Cu at 2.53 Å, 4 Pd at 2.87 Å and 4 Ca at 3.32 Å [distorted cuboctahedron]", "Ga2": "5 Cu (1 at 2.41 and 4 at 2.43 Å) and 4 Ca at 3.15 Å"}, "shortest_distances_of_other_pairs_Å": {"Ga–Ga": 3.93}, "lowest_mixture_of_other_formulas": [{"formula": "Ca2PdGa3", "space_group": "Cm", "share_of_atoms": 0.6, "formation_energy_eV_per_atom": -0.694, "structure_is_from": "Alexandria"}, {"formula": "Cu", "share_of_atoms": 0.4}], "energy_above_that_mixture_meV_per_atom": 78}, "notes_on_the_results": {"notes": ["No lower state came from starting with parallel spins."]}, "run_times": {"relaxation_and_ground_state": ["The learned potential PET-MAD, first guess at the structure, which DFT may not use (10 atoms): 18 s on 4 vCPUs (AMD EPYC).", "r²SCAN single point, 5 runs (10 atoms): from 17 s (64 k-points, spin-polarised) to 40 s (486 k-points) on 4 vCPUs (Intel Xeon), summing to 2.4 min.", "r²SCAN relaxation, 2 runs (10 atoms, 6 steps): 21 s (256 k-points) and 40 s (486 k-points) on 16 vCPUs (Intel Xeon).", "r²SCAN single point with band energies (10 atoms, 256 k-points, bands at 126 k-points): 26 s on 16 vCPUs (Intel Xeon).", "Together these used 34 vCPU-minutes."]}}